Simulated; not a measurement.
{"formula": "Ba(BF4)2", "space_group": "C2/m", "property": "point defect", "of": {"defect": "interstitial H"}, "method": {"name": "r²SCAN supercell at one k-point, searched from several starting structures in PBEsol, relaxed in VASP, given its energies by single points in our DFT code, corrected for its size, and set against HSE06's band edges", "program": "VASP 6.6.1 for the supercells' structures, with our DFT code for their energies, our DFT code for the band edges and the permittivity, and pydefect 0.10.1 for the correction", "known_error": "Hydrogen's levels were 0.07 eV from measured ones on average in eight semiconductors, though in wide gaps it came out deep where a shallow state is also seen; formation energies were 0.5 eV off for Schottky and Frenkel pairs, nearly all in halides, and a like calculation of neutral oxygen vacancies was 0.8 eV off. All those tests but the oxygen vacancies' had VASP's energies for the supercells, and not our DFT code's. The cells weren't relaxed again in our DFT code, which would usually change the energies only slightly."}, "notes": ["Charges from +1 to −1 were calculated, in a supercell of 55 atoms whose images lie 9.5 Å apart. There, at one mean-value k-point, away from Γ, VASP relaxed eleven defect structures with PBEsol, and then, with r²SCAN, the best at each charge that the defect held. A relaxation stops, often at its first step in the second functional, once it is predicted to gain under 4 meV more in the first or 8 meV in the second, and that gain is counted. One that runs out of steps may have up to 50 meV left. The size correction (after Kumagai and Oba) uses a static permittivity of 5.1 to 7.6 by axis.", "Only its likeliest places were calculated, so a lower one may have been missed. Only the nearest neighbours are listed, so longer bonds may be left out. HSE06 often makes so wide a gap too narrow, by a few tenths of an eV or, in the widest, by over 2 eV, so levels may lie further from one edge or both than is given, and one just inside the true gap may be missed. The edges' error also passes into the formation energies of charged states, and of those with a shallow or localised carrier.", "The remaining notes are on the crystal's structure and ground state.", "The gap of a halide in r²SCAN is typically 25 to 35% too narrow, by our tests."], "caution": "Some of these results are doubtful; see the notes after them.", "values": {"host_band_gap_eV": 10.63, "stable_charges": [1, -1], "transition_levels": [{"charges": "+1/-1", "above_valence_band_eV": 6.2, "below_conduction_band_eV": 4.43}], "formation_energy_with_fermi_level_at_valence_band_top_eV": {"+1": -3.47, "0": 3.34, "-1": 8.92}, "formation_energy_with_fermi_level_in_mid_gap_eV": 1.84, "growth_for_these_energies": {"favours_the_defect": "most", "chemical_potentials_from_elements_at_0_K_eV": {"H": -0.71}, "in_equilibrium_with": ["H₂ gas at 1000 K and 1 bar"]}}, "structure": {"cell": {"a": 12.531, "b": 5.024, "c": 4.746, "beta": 111.95}, "sites": [["Ba", "2a", 0, 0, 0], ["B", "4i", 0.3481, 0, 0.2873], ["F", "4i", 0.2293, 0, 0.1421], ["F", "4i", 0.4004, 0, 0.0686], ["F", "8j", 0.1153, 0.2711, 0.5345]], "relaxed_in": "r²SCAN", "starting_structure": "a measured one from the Crystallography Open Database"}, "ground_state": {"method": "r²SCAN", "program": "our DFT code", "energy_above_hull_meV_per_atom": 0, "magnetic_order": "none"}, "notes_on_the_results": {"notes": ["Aligned by the mean electrostatic potential, HSE06's valence-band top lies 1.16 eV below r²SCAN's, and its conduction-band bottom 0.30 eV above r²SCAN's, whose gap is 9.16 eV with the supercell's settings. Unless it is said below, a deep level stays put while those edges move, so its depth changes by that edge's shift.", "The formation energies and levels are from single points in our DFT code with r²SCAN, at the same k-point, on the structures that VASP relaxed: the perfect cell's and the defect's at charges of +1, 0 and −1. The elements' energies are our DFT code's too, as the chemical potentials are. The structures, the spins and the orbitals that decide which states count are VASP's. So are r²SCAN's own gap and band edges above.", "The level (+1/−1) takes more than one electron at once (negative U), and there the charge 0 lies 0.62 eV higher.", "At a charge of +1, it has 2 F at 1.14 to 1.17 Å. At a charge of −1, it has 1 B at 1.18 Å, and one B atom has moved 0.8 Å towards it.", "At a charge of −1 at least one starting structure didn't settle, or rearranged the whole cell, and is left out.", "H₂ is taken as no richer than at 1000 K and 1 bar, and all else is at 0 K. Steam and hydrogen's other gaseous compounds are counted only as solids at 0 K, so in a crystal that hydrogen reduces easily the true formation energy is higher. With the Fermi level less than 3.47 eV above the valence-band top, or less than 1.71 eV below the conduction-band bottom, its energy is below zero, so it would form until it had pushed the Fermi level back."]}, "run_times": {"this_property": ["Our DFT code, r²SCAN single point, 5 runs: from 7 s (11 atoms, 64 k-points) to 32 s (56 atoms, 1 k-point, spin-polarised) on 4 vCPUs, summing to 1.7 min.", "Our DFT code, HSE06 single point with band energies (11 atoms, 32 k-points, bands at 1 k-point): 20 s on 16 vCPUs (AMD EPYC).", "Our DFT code, r²SCAN single point with band energies (11 atoms, 147 k-points, bands at 4 k-points): 12 s on 4 vCPUs (AMD EPYC).", "Our DFT code, r²SCAN DFPT Γ-point phonons, permittivity and Born charges with their ground state (11 atoms, 64 k-points, further k-points of its own for the field's response): 14 s on 16 vCPUs (AMD EPYC).", "pydefect, finite-size charge corrections, 11 runs: 2 to 3 s each on 4 vCPUs, summing to 26 s.", "Its runs, timed or not, include those on the perfect crystal, and any on an element, but not those behind its hull of competing phases."]}}